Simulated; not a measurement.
{"formula": "Hf3TaV8", "space_group": "P3m1", "property": "plasma frequency and Fermi velocity", "method": {"name": "r²SCAN", "program": "The DFT code and BoltzTraP2 26.3.1", "known_error": "In our tests on 28 metals, its plasma frequencies missed the measured ones by 13% in the median and were mostly too high, most of all in the magnets Fe and FeSn, at 1.7 and 2.6 times the measured."}, "notes": ["BoltzTraP2 interpolated the bands from 949 irreducible k-points. The sums over the Fermi surface are at 300 K, without spin–orbit coupling. The plasma frequency is Drude's, unscreened. All electrons are taken to have one mean free path λ, which isn't calculated. Correlations that make electrons heavier are left out.", "These are the figures of the magnetic order that is given, and can change much with that order.", "The remaining notes are on the crystal's structure and ground state.", "r²SCAN can give a metal moments that are too large, or that the real one lacks, and can choose the wrong order."], "caution": "The crystal's structure or ground state is in some doubt; see the notes after the results.", "structure": {"cell": {"a": 5.168, "c": 8.292}, "sites": [["Hf", "1a", 0, 0, 0], ["Hf", "1a", 0, 0, 0.3825], ["Hf", "1b", "1/3", "2/3", 0.5098], ["Ta", "1b", "1/3", "2/3", 0.8793], ["V", "1c", "2/3", "1/3", 0.4389], ["V", "1c", "2/3", "1/3", 0.9453], ["V", "3d", 0.4949, 0.5051, 0.1877], ["V", "3d", 0.8351, 0.1649, 0.6965]], "relaxed_in": "r²SCAN", "starting_structure": "a calculated one from the Alexandria database"}, "values": {"plasma_frequency_eV": 2.08, "rms_fermi_velocity_1e5_m_per_s": 1.49, "resistivity_times_mean_free_path_1e-16_ohm_m2": 19.9, "lowest_plasma_frequency_eV": 1.62, "highest_plasma_frequency_eV": 2.28, "resistivity_times_mean_free_path_along_best_axis_1e-16_ohm_m2": 17.0, "resistivity_times_mean_free_path_along_worst_axis_1e-16_ohm_m2": 30.2, "spin_polarisation_of_current_percent": 33}, "ground_state": {"method": "r²SCAN", "program": "dft", "energy_above_hull_meV_per_atom": 32, "magnetic_order": "ferromagnetic", "kind_of_order_is_decided_in_this_method": false}, "notes_on_the_results": {"notes": ["The plasma frequency is 2.28 eV in the ab plane and 1.62 along c, with a root mean square of 2.08.", "The resistivity times λ is 17.0 × 10⁻¹⁶ Ω m² in the ab plane and 30.2 along c, with a harmonic mean of 19.9.", "The mean plasma frequency is 1.70 eV for the majority spin and 1.21 eV for the minority spin, which add in squares. In these sums the two spins have 0.50 and 0.69 states per eV and atom, with root-mean-square velocities of 1.88 and 1.13 × 10⁵ m/s. With one relaxation time, the current's spin polarisation is 33%, in favour of the majority spin.", "The remaining notes are on the crystal's structure and ground state.", "The magnetic order is undecided, since the lowest states are too close to rank with confidence."]}, "run_times": {"this_property": ["r²SCAN single point with band energies, 8 runs (12 atoms, 576 k-points, spin-polarised): from 50 s (bands at 54 k-points) to 1.9 min (bands at 320 k-points) on 16 vCPUs (AMD EPYC), summing to 12 min.", "BoltzTraP2, band interpolation and Boltzmann transport, 4 runs (12 atoms): from 7 s (24 bands, 54 irreducible k-points) to 20 s (25 bands, 949 irreducible k-points) on 4 vCPUs (Intel Xeon), summing to 43 s.", "Together these used 3.2 vCPU-hours."]}}